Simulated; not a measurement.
{"formula": "Sc2SbSe", "space_group": "P-6m2", "property": "Bader charges", "method": {"name": "r²SCAN, with Bader's analysis of the density", "program": "our DFT code", "known_error": "In our tests on over 100 crystals, our DFT code's and VASP's mean charges of an element differed by 0.01 e in the median, and by about 0.3 e at most, in perchlorates, where our DFT code's match a calculation with all the electrons."}, "notes": ["A Bader charge is not an oxidation state: in a salt it's usually smaller, and in an alloy it also counts how the atoms share the space.", "Our own script averages the atoms' charges, and gives any maximum of the density on a bond between two like atoms of a non-metal or metalloid to those atoms.", "Electrons between the atoms, as in an electride, count as an atom's unless the density has a maximum there.", "The values leave out spin–orbit coupling."], "caution": "The crystal's structure or ground state is in some doubt; see the notes after the results.", "structure": {"cell": {"a": 4.01, "c": 6.724}, "sites": [["Sc", "2g", 0, 0, 0.2569], ["Sb", "1c", "1/3", "2/3", 0], ["Se", "1f", "2/3", "1/3", 0.5]], "relaxed_in": "r²SCAN", "starting_structure": "a calculated one from the Open Quantum Materials Database"}, "values": {"mean_charges_e": {"Sc": 1.56, "Sb": -1.65, "Se": -1.47}, "mean_basin_volumes_Å3": {"Sc": 12.1, "Sb": 37.5, "Se": 32.0}}, "ground_state": {"method": "r²SCAN", "program": "our DFT code", "energy_above_hull_meV_per_atom": 44, "magnetic_order": "none"}, "notes_on_the_results": {"notes": ["The remaining notes are on the crystal's structure and ground state.", "The crystal lies 44 meV per atom above another structure of this formula, one built by analogy with a form of Sc₂SbS, in space group Pnma."]}, "run_times": {"this_property": ["Our DFT code, r²SCAN single point with Bader charges (4 atoms, 2,890 k-points): 26 s on 4 vCPUs (AMD EPYC)."]}}